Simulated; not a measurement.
{"material": "amorphous Ta₀.₉Al₀.₁O₂.₄ on SiGe", "family": "amorphous insulators on silicon, germanium and other cubic channels", "design": {"channel": "SiGe", "host": "Ta", "guest": "Al", "share": 0.1, "nitrogen": 0}, "what": "one cell of amorphous Ta₀.₉Al₀.₁O₂.₄", "formula": "Al3Ta27O72", "method": "Quenched from the melt with the learned potential PET-MAD, which also gave the vibrations, and relaxed with its cell in r²SCAN (our DFT code). The gap with vibrations is from one snapshot, so its difference from the gap at rest is noisy. A gap is at Γ. It passes over one filled level for every 20 anions, and up to as many empty ones that are spread over fewer than ten atoms. The optical permittivity is from r²SCAN in VASP.", "check_against_measurements": {"summary": "This method failed its check, against internal photoemission from one group on 12 channels and photoemission from seven groups on silicon. Between channels, a change in the insulator's conduction edge over the channel's valence edge was 0.68 eV off (root mean square), where 0.5 was allowed and predicting no change gives 0.70. A change of insulator was 0.69 eV off for electrons, against 0.64, and 0.87 for holes, against 0.92. Without silica, both were about twice as far off as predicting no change. Against internal photoemission, the conduction edges of insulators other than silica lay 0.5 eV too low on silicon, on average, and 0.5 eV too high on germanium. Barriers for holes were 0.7 eV too high on average, and Al₂O₃'s and HfO₂'s on silicon 0.9 to 2.3 eV too high. Nine of the alloy channels weren't compared, SiGe among them. The channel's gap, which the barrier for electrons subtracts, is unchecked, as are the density, the permittivity and the bonds.", "properties": {}}, "caveats": ["By our own rule, a cell is partly crystallised if its cations' strongest Bragg peak is over half a perfect crystal's. Glassy ones have 0.15 to 0.4 of it, and some lie between.", "The hybrid's gaps of these glasses can miss those of real films by about 2 eV either way. Silica's is 9.9 eV against a measured 8.9 (Afanas'ev and Stesmans, 2000)."], "quench_ps": 13.8, "partly_crystallised": false, "density_g_cm3": 6.465, "optical_permittivity_zz": 3.803, "gap_ev": {"r2scan": 4.219, "hse06": 5.291, "dielectric_dependent_pbe0": 6.179, "dielectric_dependent_pbe0_with_vibrations": 5.862}, "cations": {"Al": {"anions_around": 4.0, "median_bond_angstrom": 1.754}, "Ta": {"anions_around": 5.481, "median_bond_angstrom": 1.946}}, "largest_force_left_ev_angstrom": 0.036, "structure_from_learned_potential": {"lattice_angstrom": [[11.547, 0.0, 0.0], [0.0, 11.547, 0.0], [0.0, 0.0, 11.547]], "sites_fractional": [["Al", 0.1837, 0.0773, 0.2598], ["Ta", 0.0684, 0.1238, 0.9161], ["O", 0.2128, 0.8267, 0.9151], ["O", 0.2313, 0.2129, 0.2246], ["Ta", 0.9775, 0.9493, 0.4434], ["O", 0.9921, 0.197, 0.5208], ["O", 0.4577, 0.3297, 0.6099], ["Ta", 0.7071, 0.0823, 0.2671], ["O", 0.3313, 0.4674, 0.7472], ["O", 0.1514, 0.9849, 0.138], ["Al", 0.9525, 0.2133, 0.6672], ["O", 0.8292, 0.3504, 0.4349], ["O", 0.6256, 0.9519, 0.3412], ["O", 0.0153, 0.9785, 0.8553], ["Ta", 0.4907, 0.4689, 0.6828], ["Ta", 0.0738, 0.5569, 0.0281], ["O", 0.9624, 0.7669, 0.7208], ["O", 0.4004, 0.6552, 0.8988], ["O", 0.7307, 0.7635, 0.706], ["O", 0.644, 0.4786, 0.0331], ["Ta", 0.6065, 0.8899, 0.4885], ["O", 0.8225, 0.2047, 0.2254], ["O", 0.425, 0.0831, 0.5054], ["O", 0.4473, 0.8533, 0.5155], ["O", 0.0003, 0.6347, 0.175], ["O", 0.3909, 0.9489, 0.9058], ["O", 0.5517, 0.4822, 0.8393], ["O", 0.4674, 0.608, 0.1213], ["Ta", 0.6633, 0.836, 0.8306], ["O", 0.7148, 0.7712, 0.4873], ["Ta", 0.9213, 0.2205, 0.3756], ["Ta", 0.9743, 0.8186, 0.8783], ["O", 0.6183, 0.1125, 0.1303], ["Ta", 0.6814, 0.1253, 0.7211], ["Ta", 0.2754, 0.9253, 0.0385], ["O", 0.9901, 0.8504, 0.0498], ["O", 0.1359, 0.4549, 0.9014], ["O", 0.2031, 0.3482, 0.4154], ["O", 0.3719, 0.0387, 0.126], ["Ta", 0.2897, 0.962, 0.5146], ["Ta", 0.041, 0.6809, 0.3219], ["O", 0.6592, 0.2178, 0.5828], ["O", 0.6657, 0.2593, 0.8167], ["O", 0.0164, 0.6631, 0.9252], ["Ta", 0.5391, 0.5934, 0.9785], ["O", 0.0811, 0.2569, 0.0179], ["O", 0.7989, 0.4879, 0.8325], ["O", 0.9558, 0.098, 0.0522], ["O", 0.2999, 0.4893, 0.2459], ["O", 0.1118, 0.9839, 0.5207], ["Ta", 0.9444, 0.281, 0.1071], ["O", 0.8777, 0.9225, 0.5687], ["Ta", 0.8011, 0.4365, 0.5729], ["Ta", 0.7152, 0.3887, 0.9094], ["O", 0.2161, 0.6056, 0.0806], ["O", 0.5098, 0.8198, 0.7706], ["Ta", 0.3537, 0.7881, 0.8199], ["O", 0.6175, 0.1773, 0.3658], ["O", 0.6503, 0.9907, 0.5998], ["Ta", 0.3298, 0.6488, 0.2079], ["O", 0.0459, 0.544, 0.4081], ["O", 0.8162, 0.2976, 0.0039], ["O", 0.6494, 0.4551, 0.6202], ["O", 0.2803, 0.2361, 0.7734], ["O", 0.8873, 0.3505, 0.6701], ["O", 0.1914, 0.7093, 0.2906], ["O", 0.6691, 0.9963, 0.8356], ["Ta", 0.5159, 0.2127, 0.4972], ["O", 0.6233, 0.7271, 0.9563], ["Ta", 0.4672, 0.163, 0.091], ["O", 0.8202, 0.828, 0.9024], ["O", 0.8067, 0.9664, 0.1849], ["O", 0.257, 0.5639, 0.5098], ["O", 0.8411, 0.0664, 0.3972], ["O", 0.9957, 0.8602, 0.2919], ["O", 0.3015, 0.7321, 0.6841], ["O", 0.8418, 0.1221, 0.7138], ["O", 0.3328, 0.8039, 0.125], ["O", 0.0544, 0.2186, 0.7827], ["O", 0.0326, 0.0741, 0.3069], ["Ta", 0.199, 0.3802, 0.7707], ["Ta", 0.9646, 0.9612, 0.1563], ["Al", 0.1459, 0.463, 0.4921], ["O", 0.4445, 0.1826, 0.9362], ["O", 0.2958, 0.9957, 0.6852], ["O", 0.4391, 0.3112, 0.39], ["O", 0.9707, 0.4395, 0.0817], ["O", 0.8587, 0.5872, 0.5666], ["O", 0.0081, 0.3015, 0.2643], ["O", 0.4993, 0.1155, 0.725], ["Ta", 0.3098, 0.3354, 0.2951], ["Ta", 0.8573, 0.7556, 0.5932], ["O", 0.2196, 0.0754, 0.9307], ["O", 0.4756, 0.6057, 0.5988], ["Ta", 0.3654, 0.0954, 0.8032], ["O", 0.241, 0.8094, 0.4897], ["Ta", 0.3522, 0.6879, 0.514], ["O", 0.2697, 0.0136, 0.3638], ["O", 0.4051, 0.6776, 0.3544], ["O", 0.431, 0.2994, 0.1604], ["O", 0.9764, 0.7669, 0.4667], ["O", 0.1199, 0.4125, 0.6356]]}, "structure_after_r2scan": {"lattice_angstrom": [[11.984, 0.246, 0.211], [0.246, 11.546, -0.085], [0.211, -0.085, 11.367]], "sites_fractional": [["Al", 0.1773, 0.0804, 0.2665], ["Ta", 0.0666, 0.1091, 0.901], ["O", 0.2318, 0.8266, 0.9171], ["O", 0.2139, 0.2137, 0.2131], ["Ta", 0.987, 0.9669, 0.462], ["O", 0.97, 0.148, 0.5112], ["O", 0.4672, 0.3396, 0.5906], ["Ta", 0.7098, 0.0824, 0.2601], ["O", 0.3587, 0.4698, 0.7565], ["O", 0.16, 0.9751, 0.1511], ["Al", 0.9473, 0.1946, 0.6592], ["O", 0.8359, 0.3496, 0.4525], ["O", 0.6341, 0.9594, 0.3421], ["O", 0.9961, 0.9672, 0.8684], ["Ta", 0.5091, 0.4705, 0.6686], ["Ta", 0.0678, 0.5618, 0.0397], ["O", 0.9488, 0.7677, 0.7327], ["O", 0.4109, 0.6616, 0.8843], ["O", 0.7332, 0.7699, 0.719], ["O", 0.6602, 0.4974, 0.0177], ["Ta", 0.6058, 0.8983, 0.4924], ["O", 0.8132, 0.2143, 0.2198], ["O", 0.4556, 0.0561, 0.4966], ["O", 0.4578, 0.8423, 0.5088], ["O", 0.0013, 0.6362, 0.1901], ["O", 0.3924, 0.9539, 0.9029], ["O", 0.566, 0.491, 0.83], ["O", 0.452, 0.5825, 0.1053], ["Ta", 0.6542, 0.845, 0.8396], ["O", 0.7212, 0.7856, 0.4936], ["Ta", 0.9047, 0.2224, 0.3686], ["Ta", 0.9492, 0.8146, 0.8935], ["O", 0.618, 0.1069, 0.1233], ["Ta", 0.669, 0.1286, 0.7241], ["Ta", 0.282, 0.9221, 0.0445], ["O", 0.9998, 0.8477, 0.0587], ["O", 0.1525, 0.4649, 0.9159], ["O", 0.1835, 0.3493, 0.4176], ["O", 0.377, 0.0314, 0.1294], ["Ta", 0.3074, 0.9617, 0.5114], ["Ta", 0.0456, 0.6882, 0.3361], ["O", 0.6475, 0.2076, 0.5817], ["O", 0.6402, 0.2629, 0.8323], ["O", 0.9995, 0.6575, 0.9341], ["Ta", 0.5382, 0.5997, 0.97], ["O", 0.0401, 0.2641, 0.9608], ["O", 0.797, 0.4584, 0.7842], ["O", 0.978, 0.1036, 0.0691], ["O", 0.2929, 0.4807, 0.2467], ["O", 0.1209, 0.9702, 0.5269], ["Ta", 0.9364, 0.2816, 0.0933], ["O", 0.8774, 0.9355, 0.5812], ["Ta", 0.8208, 0.4439, 0.6037], ["Ta", 0.7122, 0.3894, 0.897], ["O", 0.2067, 0.6118, 0.0841], ["O", 0.5156, 0.8263, 0.7644], ["Ta", 0.3624, 0.7955, 0.8095], ["O", 0.6107, 0.1912, 0.3533], ["O", 0.6492, 0.9867, 0.615], ["Ta", 0.3216, 0.6383, 0.2004], ["O", 0.0552, 0.5553, 0.4252], ["O", 0.8085, 0.3056, 0.9971], ["O", 0.6619, 0.4464, 0.6124], ["O", 0.2707, 0.2412, 0.7825], ["O", 0.9358, 0.3446, 0.6505], ["O", 0.1901, 0.7095, 0.2944], ["O", 0.6567, 0.0059, 0.8462], ["Ta", 0.5147, 0.2034, 0.4877], ["O", 0.6049, 0.7417, 0.9657], ["Ta", 0.468, 0.1532, 0.0936], ["O", 0.8013, 0.8314, 0.9262], ["O", 0.8161, 0.9732, 0.1736], ["O", 0.268, 0.5637, 0.5042], ["O", 0.8238, 0.0757, 0.385], ["O", 0.9943, 0.8684, 0.3071], ["O", 0.3123, 0.7381, 0.6731], ["O", 0.8222, 0.1447, 0.7221], ["O", 0.3374, 0.7959, 0.1254], ["O", 0.0573, 0.1546, 0.7474], ["O", 0.0307, 0.0747, 0.3106], ["Ta", 0.2254, 0.4003, 0.7812], ["Ta", 0.9716, 0.9625, 0.1669], ["Al", 0.1542, 0.4733, 0.5025], ["O", 0.4314, 0.1805, 0.9413], ["O", 0.3054, 0.9982, 0.6803], ["O", 0.3981, 0.27, 0.3978], ["O", 0.9735, 0.4393, 0.0818], ["O", 0.8599, 0.595, 0.5766], ["O", 0.9947, 0.2937, 0.2527], ["O", 0.4891, 0.1268, 0.7238], ["Ta", 0.2903, 0.3251, 0.2951], ["Ta", 0.8566, 0.7683, 0.5978], ["O", 0.2135, 0.0691, 0.9316], ["O", 0.4857, 0.6023, 0.5812], ["Ta", 0.3618, 0.1004, 0.8076], ["O", 0.2621, 0.8152, 0.472], ["Ta", 0.3614, 0.6833, 0.5025], ["O", 0.2682, 0.0427, 0.3779], ["O", 0.406, 0.6665, 0.3394], ["O", 0.4239, 0.2856, 0.1714], ["O", 0.9829, 0.7729, 0.4837], ["O", 0.145, 0.4358, 0.6526]]}, "run_times": ["r²SCAN and HSE06 on the channel's crystal in our DFT code (8 atoms): 40 s on 16 vCPUs (AMD EPYC).", "melt, quench and vibrations of the glass with PET-MAD, 6 runs (102 atoms): 797 to 1,451 s each on 4 vCPUs (AMD EPYC, Intel Xeon).", "r²SCAN relaxation of the glass in our DFT code, 6 runs (102 atoms): 92 to 294 s each on 16 vCPUs (AMD EPYC).", "levels of the glass in our DFT code, once with HSE06 and twice with dielectric-dependent PBE0, 6 runs (102 atoms): 207 to 438 s each on 16 vCPUs (AMD EPYC, Intel Xeon).", "melt and quench of the insulator on the channel with PET-MAD, 10 runs (220 atoms): 564 to 1,310 s each on 16 vCPUs (AMD EPYC, Intel Xeon).", "r²SCAN relaxation of the stack in our DFT code, 10 runs (220 atoms): 150 to 591 s each on 16 vCPUs (AMD EPYC, Intel Xeon)."]}